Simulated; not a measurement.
{"formula": "Mn(CO3)2", "space_group": "P2_1/c", "property": "band gap", "method": {"name": "HSE06, without phonons or spin–orbit coupling", "program": "dft", "known_error": "In our tests on 44 magnetic insulators of 3d metals, HSE06 missed the measured gap, mostly an edge of absorption, by 0.7 eV on average, and was usually too wide."}, "notes": ["The least direct gap is taken within one spin.", "Excitations within a partly filled d shell can absorb light far below this gap.", "Coordinates of k are in the reciprocal axes of the conventional cell.", "The remaining notes are on the crystal's structure and ground state.", "r²SCAN+U can choose the wrong magnetic order, or give one to a crystal that really has none."], "values": {"band_gap_eV": 2.95, "gap_type": "indirect", "valence_top_at": "Γ", "conduction_bottom_at": "zone-boundary point k = (0.5, 0, 0)", "least_direct_gap_eV": 3.02, "least_direct_gap_at": "zone-boundary point k = (0.5, 0, 0)", "sizes_of_the_largest_moments_within_atomic_spheres_μB": {"Mn": 2.69}}, "structure": {"cell": {"a": 4.507, "b": 5.295, "c": 8.779, "beta": 120.33}, "sites": [["Mn", "2a", 0, 0, 0], ["C", "4e", 0.3509, 0.2444, 0.3473], ["O", "4e", 0.0764, 0.2696, 0.3541], ["O", "4e", 0.354, 0.7096, 0.5161], ["O", "4e", 0.3409, 0.1628, 0.208]], "relaxed_in": "r²SCAN+U (U = 1.7 eV on Mn)", "starting_structure": "a calculated one from the Open Quantum Materials Database"}, "ground_state": {"method": "r²SCAN+U", "program": "dft", "energy_above_hull_meV_per_atom": 50, "band_gap_eV": 1.84, "magnetic_order": "ferromagnetic"}, "notes_on_the_results": {"notes": ["Both edges belong to the majority spin."]}, "run_times": {"this_property": ["HSE06 single point with band energies (18 atoms, 40 k-points, bands at 6 k-points, spin-polarised): 44 s on 16 vCPUs (AMD EPYC)."]}}